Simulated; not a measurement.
{"formula": "Y4Te2SeS4", "space_group": "C2/m", "property": "spin–orbit splittings at the band edges", "method": {"name": "r²SCAN with spin–orbit coupling", "program": "dft", "known_error": "In our tests on 11 semiconductors with no atom heavier than tellurium, r²SCAN's split-off energies were typically 5% under the measured ones (in Carrier and Wei, arXiv:cond-mat/0403409), while its gaps are usually too narrow, and its spin splittings have had only one test against measurement (Sakano et al., arXiv:1205.3005)."}, "notes": ["The bands, and so the gap, were made self-consistent with spin–orbit coupling, with no atom moved.", "The crystal has an inversion, which with time reversal keeps every level twofold, so no band's spins are split.", "Coordinates of k are in the reciprocal axes of the conventional cell.", "The remaining notes are on the crystal's structure and ground state.", "The gap in r²SCAN+rVV10 is typically 20 to 30% too narrow, by our tests."], "structure": {"cell": {"a": 6.665, "b": 13.548, "c": 6.665, "beta": 104.45}, "sites": [["Y", "8j", 0.2492, 0.3429, 0.7493], ["Te", "4i", 0.3673, 0, 0.6321], ["Se", "2a", 0, 0, 0], ["S", "4g", 0, 0.2868, 0], ["S", "4h", 0, 0.2128, 0.5]], "relaxed_in": "r²SCAN+rVV10", "starting_structure": "a calculated one, made by putting other elements into a structure from the Materials Project or the Crystallography Open Database and relaxing it with the learned potential PET-OMat"}, "values": {"r²SCAN_gap_without_the_coupling_eV": 1.68, "r²SCAN_gap_with_the_coupling_eV": 1.61, "valence_top_at": "near k = (0.42, 0, −0.45)", "conduction_bottom_at": "zone-boundary point k = (0, 0, 0.5)", "valence_spin_splitting_meV": 0, "valence_spin_splitting_coefficient_α_eV_Å": 0, "conduction_spin_splitting_meV": 0, "conduction_spin_splitting_coefficient_α_eV_Å": 0}, "ground_state": {"method": "r²SCAN+rVV10", "program": "dft", "energy_above_hull_meV_per_atom": 11, "magnetic_order": "none"}, "notes_on_the_results": {"notes": ["Without the coupling, neither edge is a threefold level that lies clear of the other bands, so no split-off energy is given."]}, "run_times": {"this_property": ["r²SCAN single point, 2 runs (11 atoms): 9 s (36 k-points) and 19 s (135 k-points) on 4 vCPUs (AMD EPYC).", "r²SCAN single point with band energies, 2 runs (11 atoms, 36 k-points): 7 s (bands at 67 k-points) and 12 s (bands at 92 k-points) on 16 vCPUs (AMD EPYC).", "r²SCAN single point with band energies (11 atoms, 36 k-points, bands at 45 k-points): 26 s on 4 vCPUs (AMD EPYC).", "r²SCAN+SOC single point with band energies (11 atoms, 36 k-points, with a search for the band edges over many further k-points): 20 s on 16 vCPUs (AMD EPYC).", "Together these used 14 vCPU-minutes."]}}